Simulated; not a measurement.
{"series": "Responses to fields and strains: ZrO2 with 4 X on cation sites and 4 N on anion sites, in a cell of 32 formula units, stress-free", "what_changes": "the element X", "about": "These values are gathered from the members' own records, and the series may have further members that aren't given here. A pair of members is compared in the methods that have both. The methods disagree on it if two put it in opposite orders, each by more than any stated margin, and it's otherwise too close to tell if one is within that margin. Signs are counted likewise. A percentage is null where the mean size is within the margin. Agreement between methods doesn't show that they're right.", "quantities": [{"quantity": "the polar phase's mean static permittivity", "methods_and_checks": ["DFT, for one domain at 0 K, from structures that the learned potential PET-MAD proposed. Each functional has its own relaxations. Against measurements, the static permittivity of stress-free cells in r²SCAN+rVV10 had errors of −31 to +145% (8 values) in HfO2 and its alloys and −11 to +27% (6 values) in ZrO2 and its alloys."], "members": [{"member": "Nb", "r²SCAN+rVV10": 27.6, "r²SCAN": 28.6, "PBEsol": 28.8, "LDA": 26.7, "HSE06": 27.5}, {"member": "Ta", "r²SCAN+rVV10": 26.4, "r²SCAN": 27.3, "PBEsol": 27.6, "LDA": 25.7, "HSE06": 26.1}, {"member": "V", "note": "In r²SCAN+rVV10, r²SCAN and HSE06 the polar cell lies 26 to 30% of the way from the pure phase to the tetragonal phase, so its piezoelectric constants can be far from an undistorted one's. Of two searches for the stress-free polar phase, before any neutral vacancy was added, the less distorted cell was kept, which lay 26% of the way to another phase or variant. The other, at 28%, was 5 meV per formula unit lower in r²SCAN+rVV10.", "r²SCAN+rVV10": 29.6, "r²SCAN": 29.8, "PBEsol": 31.0, "LDA": 31.8, "HSE06": 28.4}], "agreement": {"margin": 0.3, "all methods": {"on_each_member's_sign": {"agree": 3, "disagree": 0}, "on_each_pair's_order": {"agree": 3, "disagree": 0}}, "r²SCAN against r²SCAN+rVV10": {"on_each_member's_sign": {"agree": 3, "disagree": 0}, "on_each_pair's_order": {"agree": 3, "disagree": 0}, "mean_difference": 0.7, "mean_absolute_difference_as_percent_of_the_mean_size": 2.5, "mean_absolute_difference_in_changes_between_members_as_percent_of_their_mean_size": 25.0}, "PBEsol against r²SCAN+rVV10": {"on_each_member's_sign": {"agree": 3, "disagree": 0}, "on_each_pair's_order": {"agree": 3, "disagree": 0}, "mean_difference": 1.27, "mean_absolute_difference_as_percent_of_the_mean_size": 4.5, "mean_absolute_difference_in_changes_between_members_as_percent_of_their_mean_size": 6.2}, "LDA against r²SCAN+rVV10": {"on_each_member's_sign": {"agree": 3, "disagree": 0}, "on_each_pair's_order": {"agree": 3, "disagree": 0}, "mean_difference": 0.2, "mean_absolute_difference_as_percent_of_the_mean_size": 4.5, "mean_absolute_difference_in_changes_between_members_as_percent_of_their_mean_size": 96.9}, "HSE06 against r²SCAN+rVV10": {"on_each_member's_sign": {"agree": 3, "disagree": 0}, "on_each_pair's_order": {"agree": 3, "disagree": 0}, "mean_difference": -0.533, "mean_absolute_difference_as_percent_of_the_mean_size": 1.9, "mean_absolute_difference_in_changes_between_members_as_percent_of_their_mean_size": 34.4}}}, {"quantity": "the polar phase's e33, in C/m²", "methods_and_checks": ["DFT, for one domain at 0 K, from structures that the learned potential PET-MAD proposed. Each functional has its own relaxations. Signs are for an axis along the polarisation, as counted from the fluorite structure. This quantity wasn't checked against measurements in HfO2 or ZrO2."], "members": [{"member": "Nb", "r²SCAN+rVV10": -1.54, "r²SCAN": -1.42, "PBEsol": -1.4, "LDA": -1.58, "HSE06": -1.39}, {"member": "Ta", "r²SCAN+rVV10": -1.48, "r²SCAN": -1.37, "PBEsol": -1.34, "LDA": -1.53, "HSE06": -1.31}, {"member": "V", "note": "In r²SCAN+rVV10, r²SCAN and HSE06 the polar cell lies 26 to 30% of the way from the pure phase to the tetragonal phase, so its piezoelectric constants can be far from an undistorted one's. Of two searches for the stress-free polar phase, before any neutral vacancy was added, the less distorted cell was kept, which lay 26% of the way to another phase or variant. The other, at 28%, was 5 meV per formula unit lower in r²SCAN+rVV10.", "r²SCAN+rVV10": -1.67, "r²SCAN": -1.55, "PBEsol": -1.61, "LDA": -2.27, "HSE06": -1.57}], "agreement": {"margin": 0.015, "all methods": {"on_each_member's_sign": {"agree": 3, "disagree": 0}, "on_each_pair's_order": {"agree": 3, "disagree": 0}}, "r²SCAN against r²SCAN+rVV10": {"on_each_member's_sign": {"agree": 3, "disagree": 0}, "on_each_pair's_order": {"agree": 3, "disagree": 0}, "mean_difference": 0.117, "mean_absolute_difference_as_percent_of_the_mean_size": 7.5, "mean_absolute_difference_in_changes_between_members_as_percent_of_their_mean_size": 5.3}, "PBEsol against r²SCAN+rVV10": {"on_each_member's_sign": {"agree": 3, "disagree": 0}, "on_each_pair's_order": {"agree": 3, "disagree": 0}, "mean_difference": 0.113, "mean_absolute_difference_as_percent_of_the_mean_size": 7.2, "mean_absolute_difference_in_changes_between_members_as_percent_of_their_mean_size": 42.1}, "LDA against r²SCAN+rVV10": {"on_each_member's_sign": {"agree": 3, "disagree": 0}, "on_each_pair's_order": {"agree": 3, "disagree": 0}, "mean_difference": -0.23, "mean_absolute_difference_as_percent_of_the_mean_size": 14.7, "mean_absolute_difference_in_changes_between_members_as_percent_of_their_mean_size": 294.7}, "HSE06 against r²SCAN+rVV10": {"on_each_member's_sign": {"agree": 3, "disagree": 0}, "on_each_pair's_order": {"agree": 3, "disagree": 0}, "mean_difference": 0.14, "mean_absolute_difference_as_percent_of_the_mean_size": 9.0, "mean_absolute_difference_in_changes_between_members_as_percent_of_their_mean_size": 36.8}}}, {"quantity": "the polar phase's d33 with its plane clamped, in pm/V", "methods_and_checks": ["DFT, for one domain at 0 K, from structures that the learned potential PET-MAD proposed. Each functional has its own relaxations. Signs are for an axis along the polarisation, as counted from the fluorite structure. This quantity wasn't checked against measurements in HfO2 or ZrO2."], "members": [{"member": "Nb", "r²SCAN+rVV10": -3.99, "r²SCAN": -3.65, "PBEsol": -3.75, "LDA": -4.08, "HSE06": -3.45}, {"member": "Ta", "r²SCAN+rVV10": -3.74, "r²SCAN": -3.45, "PBEsol": -3.52, "LDA": -3.86, "HSE06": -3.17}, {"member": "V", "note": "In r²SCAN+rVV10, r²SCAN and HSE06 the polar cell lies 26 to 30% of the way from the pure phase to the tetragonal phase, so its piezoelectric constants can be far from an undistorted one's. Of two searches for the stress-free polar phase, before any neutral vacancy was added, the less distorted cell was kept, which lay 26% of the way to another phase or variant. The other, at 28%, was 5 meV per formula unit lower in r²SCAN+rVV10.", "r²SCAN+rVV10": -4.55, "r²SCAN": -4.31, "PBEsol": -4.61, "LDA": -7.73, "HSE06": -4.38}], "agreement": {"margin": 0.05, "all methods": {"on_each_member's_sign": {"agree": 3, "disagree": 0}, "on_each_pair's_order": {"agree": 3, "disagree": 0}}, "r²SCAN against r²SCAN+rVV10": {"on_each_member's_sign": {"agree": 3, "disagree": 0}, "on_each_pair's_order": {"agree": 3, "disagree": 0}, "mean_difference": 0.29, "mean_absolute_difference_as_percent_of_the_mean_size": 7.1, "mean_absolute_difference_in_changes_between_members_as_percent_of_their_mean_size": 12.3}, "PBEsol against r²SCAN+rVV10": {"on_each_member's_sign": {"agree": 3, "disagree": 0}, "on_each_pair's_order": {"agree": 3, "disagree": 0}, "mean_difference": 0.133, "mean_absolute_difference_as_percent_of_the_mean_size": 4.2, "mean_absolute_difference_in_changes_between_members_as_percent_of_their_mean_size": 37.0}, "LDA against r²SCAN+rVV10": {"on_each_member's_sign": {"agree": 3, "disagree": 0}, "on_each_pair's_order": {"agree": 3, "disagree": 0}, "mean_difference": -1.13, "mean_absolute_difference_as_percent_of_the_mean_size": 27.6, "mean_absolute_difference_in_changes_between_members_as_percent_of_their_mean_size": 381.5}, "HSE06 against r²SCAN+rVV10": {"on_each_member's_sign": {"agree": 3, "disagree": 0}, "on_each_pair's_order": {"agree": 3, "disagree": 0}, "mean_difference": 0.427, "mean_absolute_difference_as_percent_of_the_mean_size": 10.4, "mean_absolute_difference_in_changes_between_members_as_percent_of_their_mean_size": 49.4}}}, {"quantity": "the tetragonal phase's mean static permittivity", "methods_and_checks": ["DFT, for one domain at 0 K, from structures that the learned potential PET-MAD proposed. Each functional has its own relaxations. Against measurements, the static permittivity of stress-free cells in r²SCAN+rVV10 had errors of −31 to +145% (8 values) in HfO2 and its alloys and −11 to +27% (6 values) in ZrO2 and its alloys."], "members": [{"member": "Nb", "note": "In r²SCAN, PBEsol and HSE06 the tetragonal cell has distorted with the cell's own period, and only 68 to 75% of the Hf and Zr that could have eight bonds keep them. That can halve its permittivity. The other methods are in a less distorted form.", "r²SCAN+rVV10": 45.5, "r²SCAN": 44.4, "PBEsol": 42.9, "LDA": 45.8, "HSE06": 38.4}, {"member": "Ta", "r²SCAN+rVV10": 47.2, "r²SCAN": 50.9, "PBEsol": 51.0, "LDA": 47.5, "HSE06": 50.7}, {"member": "V", "note": "In every method the tetragonal cell has distorted with the cell's own period, and only 39 to 64% of the Hf and Zr that could have eight bonds keep them. That can halve its permittivity.", "r²SCAN+rVV10": 37.0, "r²SCAN": 37.4, "PBEsol": 36.5, "LDA": 36.8, "HSE06": 34.7}], "agreement": {"margin": 0.5, "all methods": {"on_each_member's_sign": {"agree": 3, "disagree": 0}, "on_each_pair's_order": {"agree": 3, "disagree": 0}}, "r²SCAN against r²SCAN+rVV10": {"on_each_member's_sign": {"agree": 3, "disagree": 0}, "on_each_pair's_order": {"agree": 3, "disagree": 0}, "mean_difference": 1.0, "mean_absolute_difference_as_percent_of_the_mean_size": 4.0, "mean_absolute_difference_in_changes_between_members_as_percent_of_their_mean_size": 47.1}, "PBEsol against r²SCAN+rVV10": {"on_each_member's_sign": {"agree": 3, "disagree": 0}, "on_each_pair's_order": {"agree": 3, "disagree": 0}, "mean_difference": 0.233, "mean_absolute_difference_as_percent_of_the_mean_size": 5.3, "mean_absolute_difference_in_changes_between_members_as_percent_of_their_mean_size": 62.7}, "LDA against r²SCAN+rVV10": {"on_each_member's_sign": {"agree": 3, "disagree": 0}, "on_each_pair's_order": {"agree": 3, "disagree": 0}, "mean_difference": 0.133, "mean_absolute_difference_as_percent_of_the_mean_size": 0.6, "mean_absolute_difference_in_changes_between_members_as_percent_of_their_mean_size": 4.9}, "HSE06 against r²SCAN+rVV10": {"on_each_member's_sign": {"agree": 3, "disagree": 0}, "on_each_pair's_order": {"agree": 3, "disagree": 0}, "mean_difference": -1.97, "mean_absolute_difference_as_percent_of_the_mean_size": 9.9, "mean_absolute_difference_in_changes_between_members_as_percent_of_their_mean_size": 103.9}}}, {"quantity": "the monoclinic phase's mean static permittivity", "methods_and_checks": ["DFT, for one domain at 0 K, from structures that the learned potential PET-MAD proposed. Each functional has its own relaxations. Against measurements, the static permittivity of stress-free cells in r²SCAN+rVV10 had errors of −31 to +145% (8 values) in HfO2 and its alloys and −11 to +27% (6 values) in ZrO2 and its alloys."], "members": [{"member": "Nb", "r²SCAN+rVV10": 22.0, "r²SCAN": 22.4, "PBEsol": 22.8, "LDA": 21.5, "HSE06": 21.5}, {"member": "Ta", "r²SCAN+rVV10": 21.0, "r²SCAN": 21.5, "PBEsol": 21.9, "LDA": 20.7, "HSE06": 20.5}, {"member": "V", "r²SCAN+rVV10": 21.3, "r²SCAN": 21.8, "PBEsol": 22.4, "LDA": 26.2, "HSE06": 20.8}], "agreement": {"margin": 0.2, "all methods": {"on_each_member's_sign": {"agree": 3, "disagree": 0}, "on_each_pair's_order": {"agree": 2, "disagree": 1}}, "r²SCAN against r²SCAN+rVV10": {"on_each_member's_sign": {"agree": 3, "disagree": 0}, "on_each_pair's_order": {"agree": 3, "disagree": 0}, "mean_difference": 0.467, "mean_absolute_difference_as_percent_of_the_mean_size": 2.2, "mean_absolute_difference_in_changes_between_members_as_percent_of_their_mean_size": 10.0}, "PBEsol against r²SCAN+rVV10": {"on_each_member's_sign": {"agree": 3, "disagree": 0}, "on_each_pair's_order": {"agree": 3, "disagree": 0}, "mean_difference": 0.933, "mean_absolute_difference_as_percent_of_the_mean_size": 4.4, "mean_absolute_difference_in_changes_between_members_as_percent_of_their_mean_size": 30.0}, "LDA against r²SCAN+rVV10": {"on_each_member's_sign": {"agree": 3, "disagree": 0}, "on_each_pair's_order": {"agree": 2, "disagree": 1}, "mean_difference": 1.37, "mean_absolute_difference_as_percent_of_the_mean_size": 8.9, "mean_absolute_difference_in_changes_between_members_as_percent_of_their_mean_size": 540.0}, "HSE06 against r²SCAN+rVV10": {"on_each_member's_sign": {"agree": 3, "disagree": 0}, "on_each_pair's_order": {"agree": 3, "disagree": 0}, "mean_difference": -0.5, "mean_absolute_difference_as_percent_of_the_mean_size": 2.3, "mean_absolute_difference_in_changes_between_members_as_percent_of_their_mean_size": 0.0}}}]}